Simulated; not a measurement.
{"material": "amorphous SiO₂/largely crystalline HfO₂ with an oxide layer of 75% Ge and 25% Be", "family": "dipole layers between amorphous silica and largely crystalline hafnia", "design": {"dopant": "Ge", "codopant": "Be", "share": 25}, "added_cations_1e14_per_cm2": {"Be": 1.81, "Ge": 5.44}, "method": "Learned potentials made this structure. NEP89 quenched the two films, and PET-MAD relaxed them, and then, with every mass set to 25 u, melted the middle of the stack at 5000 K, held it at 3200 K for 4.5 ps, cooled it to 1400 K in 9 ps and then to 100 K, and relaxed it. r²SCAN at 500 eV (PAW, Γ point, dipole correction) then relaxed it for up to 12 steps, towards 0.12 eV/Å. Atoms tagged 0 stayed where the potentials put them, and those tagged 2 moved as one body. The undoped stacks' and crystalline oxides' values were calculated beforehand in the DFT code, with the same PAW files. A threshold shift is the vacuum step of a blank, which is the same stack with a layer of HfO₂, less this stack's.", "check_against_measurements": "This method missed its check: for six elements, differences between mean shifts were 0.32 V off, where 0.25 was allowed and predicting no change gives 0.44. That supports a large change's direction, and not its size. The other quantities are unchecked. No measured shift was compared for Be. No measured shift was compared for Ge.", "limits": "There is no silicon channel, gate metal or fixed charge, and the layer was put at the interface by hand. The potentials have no explicit long-range electrostatics. PET-MAD's energies favour large dipoles more than r²SCAN's do, so it probably exaggerates differences between layers. The slab's free faces can set its gap. The melt's height is fixed by an assumed volume for each oxide, which the added thickness mostly repeats.", "note": "This is one small glass. Its step scatters from glass to glass by 0.6 to 1.2 V, depending on the layer, so only the mean of many is a prediction. A state's shares are as the DFT code divides it among the atoms, and another division would give other shares.", "zero_of_the_shifts": "The blank only adds HfO₂ to HfO₂, which should shift nothing, yet its vacuum step lies 0.26 ± 0.05 V from that of the stack with no layer, for an unknown cause. So the zero of these shifts is unsure by about that much, and those from the blank were mostly more negative than the measured ones. This layer's mean shift is negative from the blank and positive from the stack with no layer, so the calculation doesn't show which way it moves a threshold.", "threshold_shift_of_all_cells_V": {"mean": -0.013, "standard_error": 0.083, "cells": 125, "mean_from_the_stack_with_no_layer": 0.26}, "r2SCAN": {"vacuum_step_hafnia_less_silica_eV": -0.859, "slab_gap_eV": 3.67, "highest_filled_state_shares": {"O": 0.95, "Si": 0.0, "Hf": 0.05, "Ge": 0.0, "Be": 0.0}, "lowest_empty_state_shares": {"O": 0.55, "Si": 0.03, "Hf": 0.06, "Ge": 0.33, "Be": 0.02}, "threshold_shift_V": 0.062, "largest_force_left_eV_per_angstrom": 0.107, "dopants": {"Be": {"effective_coordination_number": 3.39, "oxygen_bond_angstrom": 1.626, "share_of_its_oxygens_on_Si": 0.0, "share_of_its_oxygens_on_Hf": 0.5}, "Ge": {"effective_coordination_number": 3.94, "oxygen_bond_angstrom": 1.765, "share_of_its_oxygens_on_Si": 0.17, "share_of_its_oxygens_on_Hf": 0.65}}, "Si_O_Si_bridges": 44, "oxygens_on_one_Si": 8, "O_O_bonds": 0}, "structure_from_the_learned_potentials": {"cell_angstrom": [10.5, 10.5, 29.0], "elements": "O Si O O Si O O O Si O O O Si Si O O Si O O Si Si Si O O O O O O O Si Si O O Si O Si Si O Si O O O O O O O Si O O Si O Si O Si O Si O O O Si O O O Si O O Si Si O O O O O O Hf O O Hf O Hf O Hf O O Hf O O O O O O Hf O O Hf Hf O O Hf O Hf O O O O O O Hf Hf Hf O Hf O Hf Hf O Hf O O O O Hf O O O Hf Hf O O Hf O O O Hf O O Hf O O O Hf O O O Ge Be O O O O Ge O O O O Ge O O O O Be Ge Ge O O Ge", "tags": "1110100111100111100000000110110111001101000010001111101001101001000010112221222212112121221121211111221121111122211211221122122112221211122212211111111111111111111111", "positions_angstrom": [[10.306, 8.036, 12.489], [9.579, 9.459, 12.248], [5.967, 6.161, 9.277], [5.727, 4.44, 7.478], [4.407, 7.586, 12.0], [9.86, 3.636, 6.079], [4.069, 10.345, 7.817], [7.548, 7.99, 10.561], [3.552, 9.107, 14.311], [7.03, 3.926, 9.913], [5.932, 7.712, 12.542], [3.89, 1.062, 5.475], [5.192, 7.603, 6.263], [6.033, 1.1, 10.968], [0.652, 4.754, 9.779], [3.206, 5.749, 9.234], [1.611, 6.01, 9.426], [2.062, 2.992, 5.828], [9.553, 6.292, 6.237], [6.739, 4.906, 8.636], [4.602, 10.347, 6.272], [10.162, 10.208, 6.705], [0.714, 2.523, 8.015], [4.682, 3.587, 5.391], [3.867, 2.398, 7.733], [8.063, 9.287, 12.816], [2.274, 1.046, 12.552], [0.279, 1.008, 5.907], [8.873, 2.229, 9.161], [8.567, 8.724, 9.532], [3.622, 2.554, 6.114], [1.49, 6.98, 10.777], [4.979, 2.064, 11.784], [6.91, 8.766, 11.835], [6.201, 0.14, 6.44], [4.479, 6.776, 9.106], [0.825, 6.833, 12.29], [0.615, 1.322, 10.402], [4.22, 1.172, 8.759], [3.158, 1.286, 9.997], [7.399, 4.626, 5.503], [4.439, 8.884, 5.565], [8.222, 4.952, 7.95], [5.248, 6.187, 5.468], [5.694, 1.25, 9.4], [1.017, 6.368, 7.944], [5.783, 4.693, 5.886], [9.318, 7.638, 8.572], [8.241, 4.412, 17.345], [0.387, 4.145, 11.247], [3.577, 8.797, 12.706], [2.036, 1.707, 11.105], [10.245, 0.137, 13.101], [8.778, 4.847, 6.403], [6.011, 10.062, 11.4], [7.301, 9.563, 6.942], [8.658, 9.953, 6.164], [1.977, 9.571, 14.634], [1.615, 6.83, 13.724], [10.303, 7.266, 7.328], [7.463, 1.78, 11.339], [10.142, 0.188, 8.259], [4.367, 7.405, 7.633], [8.192, 2.929, 10.438], [7.586, 9.566, 8.545], [0.325, 8.695, 6.674], [10.347, 1.604, 9.026], [0.586, 2.57, 6.399], [9.417, 3.474, 11.337], [6.732, 8.081, 6.54], [9.466, 9.606, 10.596], [4.323, 7.762, 10.394], [8.724, 9.424, 21.595], [5.225, 6.702, 21.794], [1.725, 8.176, 23.18], [0.133, 0.34, 16.44], [3.466, 1.78, 23.604], [10.471, 0.339, 22.074], [5.218, 4.172, 21.597], [10.471, 5.588, 22.081], [2.09, 7.226, 17.316], [5.227, 8.175, 23.184], [1.319, 2.456, 17.978], [0.456, 0.259, 19.648], [6.972, 0.338, 22.081], [3.695, 2.848, 19.702], [6.97, 1.777, 23.609], [6.74, 8.119, 19.53], [10.475, 9.471, 23.547], [1.722, 6.701, 21.792], [4.807, 5.495, 17.731], [7.403, 0.998, 18.39], [1.721, 1.452, 21.788], [0.346, 4.787, 16.228], [8.719, 2.924, 23.185], [1.951, 9.212, 19.496], [3.384, 5.424, 19.939], [6.848, 5.312, 20.028], [5.227, 9.403, 19.453], [5.373, 2.158, 14.504], [1.719, 2.923, 23.181], [6.978, 9.471, 23.557], [6.734, 0.26, 20.064], [8.682, 5.276, 14.301], [3.474, 7.032, 23.604], [3.714, 7.947, 19.171], [3.516, 10.428, 20.052], [5.222, 4.09, 19.455], [1.173, 1.026, 14.179], [2.125, 3.466, 16.273], [10.471, 1.777, 23.605], [3.472, 5.588, 22.079], [8.724, 6.702, 21.793], [4.681, 1.243, 16.183], [1.109, 8.968, 16.381], [8.721, 1.454, 21.792], [1.959, 3.717, 19.559], [8.869, 6.445, 18.746], [3.477, 9.474, 23.555], [10.476, 7.029, 23.608], [4.176, 3.176, 16.866], [8.667, 8.33, 19.498], [5.23, 9.422, 21.599], [5.222, 1.45, 21.795], [2.177, 9.919, 17.7], [8.726, 8.175, 23.182], [6.972, 5.587, 22.082], [0.04, 4.76, 19.658], [0.385, 7.883, 19.324], [3.472, 0.338, 22.078], [6.962, 4.22, 23.558], [1.728, 9.423, 21.594], [4.535, 10.156, 14.955], [5.219, 2.926, 23.183], [9.183, 2.066, 18.472], [3.818, 7.656, 15.049], [0.208, 6.285, 17.838], [8.713, 4.174, 21.6], [6.976, 7.028, 23.609], [1.719, 4.172, 21.598], [8.475, 4.381, 19.304], [10.464, 4.22, 23.554], [3.468, 4.223, 23.555], [5.443, 0.087, 17.782], [3.374, 6.386, 18.321], [7.188, 4.952, 14.172], [2.649, 1.625, 15.555], [8.712, 2.793, 15.186], [3.93, 6.13, 12.594], [6.68, 1.91, 16.668], [5.659, 2.962, 13.086], [10.169, 7.669, 16.548], [6.262, 4.559, 15.487], [6.82, 2.922, 19.172], [3.416, 4.884, 15.233], [0.111, 1.085, 18.093], [8.622, 9.874, 18.286], [0.244, 5.323, 12.33], [1.736, 3.273, 11.51], [0.762, 3.063, 14.492], [4.775, 4.586, 16.316], [9.837, 4.147, 14.918], [7.428, 3.409, 16.216], [6.54, 4.371, 12.876], [2.142, 4.898, 17.923], [3.188, 6.259, 14.197]]}, "structure_after_r2SCAN": {"cell_angstrom": [10.5, 10.5, 29.0], "elements": "O Si O O Si O O O Si O O O Si Si O O Si O O Si Si Si O O O O O O O Si Si O O Si O Si Si O Si O O O O O O O Si O O Si O Si O Si O Si O O O Si O O O Si O O Si Si O O O O O O Hf O O Hf O Hf O Hf O O Hf O O O O O O Hf O O Hf Hf O O Hf O Hf O O O O O O Hf Hf Hf O Hf O Hf Hf O Hf O O O O Hf O O O Hf Hf O O Hf O O O Hf O O Hf O O O Hf O O O Ge Be O O O O Ge O O O O Ge O O O O Be Ge Ge O O Ge", "tags": "1110100111100111100000000110110111001101000010001111101001101001000010112221222212112121221121211111221121111122211211221122122112221211122212211111111111111111111111", "positions_angstrom": [[10.249, 7.992, 12.452], [9.534, 9.422, 12.23], [5.965, 6.158, 9.276], [5.727, 4.44, 7.478], [4.37, 7.582, 11.964], [9.86, 3.636, 6.079], [4.069, 10.345, 7.817], [7.516, 7.981, 10.549], [3.505, 9.1, 14.244], [7.038, 3.924, 9.908], [5.885, 7.712, 12.522], [3.89, 1.062, 5.475], [5.192, 7.603, 6.263], [6.044, 1.11, 10.945], [0.672, 4.73, 9.77], [3.21, 5.744, 9.234], [1.613, 5.997, 9.421], [2.062, 2.992, 5.828], [9.553, 6.292, 6.237], [6.739, 4.906, 8.636], [4.602, 10.347, 6.272], [10.162, 10.208, 6.705], [0.714, 2.523, 8.015], [4.682, 3.587, 5.391], [3.867, 2.398, 7.733], [8.026, 9.252, 12.809], [2.241, 1.005, 12.543], [0.279, 1.008, 5.907], [8.874, 2.232, 9.142], [8.548, 8.709, 9.531], [3.622, 2.554, 6.114], [1.463, 6.971, 10.762], [4.98, 2.098, 11.706], [6.87, 8.762, 11.821], [6.201, 0.14, 6.44], [4.479, 6.776, 9.106], [0.796, 6.816, 12.273], [0.607, 1.319, 10.399], [4.22, 1.172, 8.759], [3.15, 1.258, 9.986], [7.399, 4.626, 5.503], [4.439, 8.884, 5.565], [8.222, 4.952, 7.95], [5.248, 6.187, 5.468], [5.702, 1.249, 9.373], [1.017, 6.368, 7.944], [5.783, 4.693, 5.886], [9.318, 7.638, 8.572], [8.22, 4.303, 17.222], [0.411, 4.117, 11.238], [3.522, 8.786, 12.642], [2.037, 1.674, 11.103], [10.205, 0.1, 13.063], [8.778, 4.847, 6.403], [6.001, 10.074, 11.381], [7.301, 9.563, 6.942], [8.658, 9.953, 6.164], [1.935, 9.531, 14.571], [1.582, 6.851, 13.71], [10.303, 7.266, 7.328], [7.483, 1.762, 11.312], [10.142, 0.188, 8.259], [4.367, 7.405, 7.633], [8.2, 2.924, 10.427], [7.586, 9.566, 8.545], [0.325, 8.695, 6.674], [10.347, 1.604, 9.026], [0.586, 2.57, 6.399], [9.433, 3.461, 11.321], [6.732, 8.081, 6.54], [9.438, 9.595, 10.585], [4.313, 7.784, 10.362], [8.555, 9.312, 21.476], [5.055, 6.59, 21.676], [1.556, 8.064, 23.061], [0.029, 0.287, 16.27], [3.297, 1.668, 23.485], [10.302, 0.227, 21.955], [5.048, 4.06, 21.479], [10.302, 5.476, 21.962], [1.941, 7.147, 17.165], [5.057, 8.063, 23.066], [1.165, 2.407, 17.841], [0.319, 0.18, 19.486], [6.803, 0.226, 21.962], [3.518, 2.768, 19.591], [6.801, 1.665, 23.49], [6.573, 8.019, 19.465], [10.305, 9.359, 23.428], [1.553, 6.589, 21.673], [4.673, 5.473, 17.619], [7.255, 0.894, 18.254], [1.552, 1.34, 21.669], [0.268, 4.759, 16.082], [8.549, 2.812, 23.066], [1.789, 9.132, 19.379], [3.221, 5.338, 19.822], [6.673, 5.203, 19.903], [5.076, 9.322, 19.344], [5.13, 2.235, 14.416], [1.55, 2.811, 23.062], [6.808, 9.359, 23.438], [6.582, 0.179, 19.938], [8.613, 5.284, 14.196], [3.305, 6.919, 23.485], [3.554, 7.87, 19.044], [3.356, 10.326, 19.932], [5.057, 3.987, 19.318], [1.101, 0.992, 14.162], [2.027, 3.449, 16.176], [10.302, 1.664, 23.486], [3.303, 5.476, 21.96], [8.554, 6.59, 21.674], [4.575, 1.22, 16.108], [0.972, 8.867, 16.247], [8.552, 1.342, 21.673], [1.791, 3.637, 19.456], [8.7, 6.358, 18.632], [3.307, 9.362, 23.437], [10.306, 6.917, 23.49], [4.098, 3.158, 16.82], [8.487, 8.241, 19.389], [5.06, 9.31, 21.48], [5.053, 1.338, 21.676], [2.012, 9.824, 17.57], [8.556, 8.063, 23.063], [6.802, 5.475, 21.964], [-0.126, 4.673, 19.56], [0.232, 7.784, 19.209], [3.302, 0.226, 21.959], [6.793, 4.108, 23.44], [1.559, 9.311, 21.476], [4.497, 10.164, 14.84], [5.049, 2.814, 23.065], [9.037, 1.949, 18.319], [3.808, 7.653, 14.982], [0.028, 6.217, 17.709], [8.544, 4.062, 21.482], [6.807, 6.916, 23.491], [1.55, 4.06, 21.479], [8.314, 4.314, 19.196], [10.295, 4.108, 23.436], [3.298, 4.111, 23.437], [5.304, 0.027, 17.671], [3.217, 6.313, 18.205], [7.112, 4.982, 14.126], [2.558, 1.593, 15.52], [8.606, 2.772, 14.997], [3.869, 6.128, 12.535], [6.6, 1.811, 16.489], [5.547, 3.032, 13.034], [10.002, 7.604, 16.439], [6.2, 4.528, 15.428], [6.663, 2.838, 18.989], [3.352, 4.854, 15.15], [-0.013, 1.017, 17.934], [8.458, 9.762, 18.16], [0.275, 5.285, 12.333], [1.762, 3.249, 11.493], [0.682, 3.021, 14.393], [4.697, 4.552, 16.24], [9.747, 4.122, 14.785], [7.355, 3.33, 16.102], [6.439, 4.433, 12.821], [2.0, 4.838, 17.821], [3.156, 6.255, 14.153]]}, "run_times": ["melt and quench of 2 cells with the learned potential PET-MAD, 64 runs (166 atoms): 2,776 to 7,722 s each on 4 vCPUs (AMD EPYC, Intel Xeon).", "r²SCAN relaxation, 128 runs (166 atoms): 108 to 814 s each on 16 vCPUs (AMD EPYC, Intel Xeon).", "HSE06 single point, 4 runs (166 atoms): 473 to 689 s each on 16 vCPUs (AMD EPYC)."]}